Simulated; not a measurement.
{"formula": "C7H8N2O3S", "space_group": "P-1", "property": "refractive index and optical absorption", "method": {"name": "r²SCAN+rVV10 by independent particles, moved to HSE06's gap, without excitons, local fields, phonons or spin–orbit coupling", "program": "dft", "known_error": "In our tests on three crystals of molecules or rare-gas atoms the refractive index was 6 to 9% too high, partly because their relaxed cells are denser than the measured ones."}, "notes": ["Local fields, which are strong in a molecule or a molecular ion, would lower the index most along its bonds, and can halve the birefringence, though they hardly changed a carbonate's.", "The onsets rest on HSE06's gap, which is too narrow in such crystals, and leave out excitons, which lower a real edge and so take back much of that error, or reverse it. In our two tests, that gap lay 0.3 and 0.4 eV above the measured edge of absorption.", "Coordinates of k are in the reciprocal axes of the conventional cell.", "The remaining notes are on the crystal's structure and ground state.", "In a crystal of molecules, the gap in r²SCAN+rVV10 was typically 35 to 45% narrower than by G₀W₀ in our tests."], "structure": {"cell": {"a": 3.962, "b": 9.544, "c": 10.401, "alpha": 90.64, "beta": 93.66, "gamma": 91.54}, "sites": [["C", "2i", 0.0308, 0.2295, 0.4205], ["C", "2i", 0.1762, 0.8972, 0.628], ["C", "2i", 0.1885, 0.5767, 0.6948], ["C", "2i", 0.3158, 0.1975, 0.9661], ["C", "2i", 0.3633, 0.3513, 0.7817], ["C", "2i", 0.3594, 0.4441, 0.6855], ["C", "2i", 0.4787, 0.791, 0.2277], ["H", "2i", 0.0113, 0.9867, 0.6334], ["H", "2i", 0.1155, 0.2194, 0.5214], ["H", "2i", 0.1221, 0.2068, 0.1402], ["H", "2i", 0.2488, 0.249, 0.3642], ["H", "2i", 0.2927, 0.8812, 0.7244], ["H", "2i", 0.3218, 0.0462, 0.1012], ["H", "2i", 0.3735, 0.923, 0.5633], ["H", "2i", 0.4768, 0.4167, 0.5976], ["O", "2i", 0.0726, 0.6209, 0.7936], ["O", "2i", 0.1649, 0.6432, 0.5825], ["O", "2i", 0.3321, 0.8271, 0.3217], ["N", "2i", 0.2427, 0.1458, 0.0778], ["N", "2i", 0.4794, 0.1295, 0.8793], ["S", "2i", 0.1892, 0.3704, 0.9282]], "relaxed_in": "r²SCAN+rVV10", "starting_structure": "a measured one from the Crystallography Open Database"}, "values": {"refractive_index_at_long_wavelengths": 1.85, "electronic_permittivity": 3.42, "refractive_index_at_589_nm": 1.93, "refractive_index_at_589_nm_by_polarisation": {"at 35° from a": 1.55, "at 44° from b": 1.93, "at 35° from c": 2.24}, "birefringence_at_long_wavelengths": 0.561, "birefringence_at_589_nm": 0.684, "abbe_number": 13, "onset_of_direct_absorption_at_1_per_μm_eV": 3.58, "onset_above_band_gap_eV": 0.25, "onset_of_direct_absorption_at_10_per_μm_eV": 3.58, "direct_absorption_at_589_nm_per_μm": 0, "efficiency_of_an_ideal_solar_cell_0.5_μm_thick_by_direct_absorption_percent": 0.9}, "ground_state": {"method": "r²SCAN+rVV10", "program": "dft", "energy_above_hull_meV_per_atom": 206, "magnetic_order": "none"}, "notes_on_the_results": {"notes": ["Every transition is moved up by 0.81 eV, which makes the least direct gap 3.58 eV, as in HSE06. The band gap in HSE06 is 3.33 eV, and without phonons nothing is absorbed between the two.", "The transition across r²SCAN+rVV10's least direct gap, at the zone-boundary point k = (0.5, 0, 0), is weak: its Kane energy 2|p|²/m is 0.46 eV, as a mean over polarisations. That is summed over the 2 transitions within about 0.03 eV of the lowest. The first transition at that point whose mean Kane energy is 1 eV or more lies 0.87 eV higher. But absorption is strong just above that gap, so the transition across the least direct gap doesn't describe the edge.", "Some polarisation reaches 1 per μm at 3.58 eV, and at 4.24 eV all of them do, a spread of 0.66 eV. The first polarisation lies at 41° from b and the last at 34° from a, 80° apart.", "Up to 11 eV, the mean ε₂, smoothed by 0.1 eV, has 8 peaks, of which the lowest in energy and the most prominent are 3.5 at 3.7 eV, 4.7 at 4.5 eV, 3.0 at 6.6 eV and 2.3 at 7.3 eV."]}, "run_times": {"this_property": ["HSE06 single point with band energies (42 atoms, 24 k-points, bands at 4 k-points): 22 s on 16 vCPUs (AMD EPYC).", "r²SCAN+rVV10 single point with independent-particle optics (42 atoms, 40 k-points, 20-point k-mesh for the optics, 168 bands, k·p interpolation between the k-points): 30 s on 16 vCPUs (AMD EPYC).", "r²SCAN+rVV10 single point with independent-particle optics (42 atoms, 40 k-points, 1 k-point for the optics, 58 empty bands): 25 s on 16 vCPUs (AMD EPYC).", "Together these used 21 vCPU-minutes."]}}